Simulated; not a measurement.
{"formula": "WMoSe2S2", "space_group": "P3m1", "property": "band gap", "method": {"name": "HSE06, without phonons or spin–orbit coupling, but for the values that name the coupling", "program": "dft", "known_error": "In our tests on 27 semiconductors to which it gave under 1 eV, HSE06 missed the measured gap by 0.2 eV on average."}, "notes": ["The change that spin–orbit coupling makes to the gap is from HSE06 made self-consistent with it.", "In our tests on 16 gaps under 4 eV, HSE06 with the coupling was 0.2 eV narrower than measured on average, and it can be 1 eV narrower in an ionic crystal."], "caution": "The crystal's structure or ground state is in some doubt; see the notes after the results.", "values": {"band_gap_eV": 0.88, "gap_type": "indirect", "valence_top_at": "Γ", "conduction_bottom_at": "H", "least_direct_gap_eV": 0.91, "least_direct_gap_at": "K", "band_gap_with_spin_orbit_eV": 0.61, "gap_type_with_spin_orbit": "direct, or nearly so", "least_direct_gap_with_spin_orbit_eV": 0.61}, "measured": ["Measured on MoW(SeS)2 (alloy, P63/mmc): optical gap 1.74 eV (nanostructure, UV-Vis absorbance)."], "structure": {"cell": {"a": 3.234, "c": 25.594}, "sites": [["W", "1a", 0, 0, 0], ["W", "1b", "1/3", "2/3", 0.2505], ["Mo", "1a", 0, 0, 0.5002], ["Mo", "1b", "1/3", "2/3", 0.7497], ["Se", "1a", 0, 0, 0.1845], ["Se", "1a", 0, 0, 0.3165], ["Se", "1a", 0, 0, 0.684], ["Se", "1a", 0, 0, 0.8154], ["S", "1b", "1/3", "2/3", 0.0602], ["S", "1b", "1/3", "2/3", 0.4402], ["S", "1b", "1/3", "2/3", 0.5603], ["S", "1b", "1/3", "2/3", 0.9398]], "relaxed_in": "r²SCAN+rVV10", "starting_structure": "a calculated one from the Alexandria database"}, "ground_state": {"method": "r²SCAN+rVV10", "program": "dft", "energy_above_hull_meV_per_atom": 29, "band_gap_eV": 0.58, "band_gap_with_spin_orbit_eV": 0.45, "magnetic_order": "none"}, "notes_on_the_results": {"notes": ["The remaining notes are on the crystal's structure and ground state.", "The crystal's relaxation moved far from the starting structure."]}, "run_times": {"this_property": ["HSE06 single point with band energies, 2 runs (12 atoms): 24 s (25 k-points, bands at 2 k-points) and 75 s (144 k-points, bands at 3 k-points) on 16 vCPUs (AMD EPYC).", "HSE06 single point (12 atoms, 144 k-points): 39 s on 16 vCPUs (AMD EPYC).", "HSE06+SOC single point with band energies (12 atoms, 25 k-points, bands at 2 k-points): 3.1 min on 16 vCPUs (AMD EPYC).", "Together these used 87 vCPU-minutes."]}}